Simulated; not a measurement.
{"formula": "La4CmN5", "space_group": "I4", "property": "band gap", "method": {"name": "HSE06, without phonons or spin–orbit coupling", "program": "dft", "known_error": "We have no test on such magnets, and in our tests on four magnetic dioxides of actinides HSE06 missed the measured gap by 0.3 eV on average."}, "notes": ["Whether the gap is direct is judged in the zone of the magnetic cell, which is twice as large as the crystal's primitive cell and folds its bands.", "HSE06 with spin–orbit coupling isn't set up here for magnets.", "The remaining notes are on the crystal's structure and ground state.", "Nearly all the compounds of Cm from which the hull is built are copies of like elements' compounds, so a missing competing phase is likelier than usual.", "The ground state's two gaps alone don't show whether spin–orbit coupling has inverted the bands.", "r²SCAN can choose the wrong magnetic order, or give one to a crystal that really has none."], "structure": {"cell": {"a": 8.172, "c": 5.469}, "sites": [["La", "8c", 0.1015, 0.299, 0], ["Cm", "2a", 0, 0, 0.4954], ["N", "2a", 0, 0, 0.0763], ["N", "8c", 0.0965, 0.294, 0.5449]], "relaxed_in": "r²SCAN", "starting_structure": "a guess, made by putting other elements into another crystal's structure, with its cell estimated from like compounds, by learned potentials and a fit to DFT's volumes"}, "values": {"band_gap_eV": 0.85, "gap_type": "direct", "least_direct_gap_eV": 0.85, "band_gap_with_spin_orbit_eV": null}, "ground_state": {"method": "r²SCAN", "program": "dft", "energy_above_hull_meV_per_atom": 10, "band_gap_eV": 0.37, "band_gap_with_spin_orbit_eV": 0.19, "magnetic_order": "antiferromagnetic"}, "notes_on_the_results": {"notes": ["Spin–orbit coupling, which is left out, splits the 5f bands of curium, and may change this gap markedly."]}, "run_times": {"this_property": ["HSE06 single point with band energies (20 atoms, 36 k-points, bands at 2 k-points, spin-polarised): 3.5 min on 16 vCPUs (AMD EPYC).", "HSE06 single point with band energies (20 atoms, 36 k-points, bands at 2 k-points, spin-polarised): 4.6 min on 32 vCPUs (Intel Xeon).", "PBEsol+U single point, 2 runs (20 atoms, 8 k-points, spin-polarised): 18 s each on 4 vCPUs (Intel Xeon).", "PBEsol+U search for the lowest filling of the orbitals (20 atoms, 8 k-points, spin-polarised, light settings): 16 s on 4 vCPUs (Intel Xeon).", "Together these used 3.4 vCPU-hours."]}}